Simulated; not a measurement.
{"formula": "Gd4N2Se3", "space_group": "C2/m", "property": "electric field gradients and quadrupole couplings", "method": {"name": "r²SCAN", "program": "dft", "known_error": "In our tests on 74 crystals, none a known magnet or with a U, 83 quadrupole couplings lay typically 10% from the measured ones, but small ones can be far off, and in four salts with nearly degenerate d orbitals Fe's Mössbauer splittings were mostly 1.6 to 3 times too large."}, "notes": ["The gradients are for atoms at rest. Vzz is the tensor's principal value of largest size. A coupling is the size of eQVzz/h, for the isotope's tabulated quadrupole moment Q (Stone, IAEA, INDC(NDS)-0833, 2021). A site's number counts its element's sites in the structure's order.", "Spin–orbit coupling is left out, which can move the gradients at and beside Gd. In our tests it moved some heavy elements' by next to nothing, and Bi's in Bi₂Se₃ by over half.", "The gradient at Gd1 and Gd2 is less sure than the known error says: in our tests on three metals, Gd's was 0.4 to 1.6 times the measured one.", "The gradients are those of the magnetic state, whose order, uneven filling of the orbitals or slight distortion can give a site a gradient or an asymmetry that the structure's symmetry forbids. Where it makes a site's atoms differ, the largest is given. An NQR line leaves out the hyperfine field of that order, which would split it.", "The remaining notes are on the crystal's structure and ground state.", "The gap in r²SCAN is typically 20 to 30% too narrow, by our tests.", "r²SCAN can choose the wrong magnetic order, or give one to a crystal that really has none."], "caution": "Some of these results are doubtful; see the notes after them.", "structure": {"cell": {"a": 13.446, "b": 3.976, "c": 10.41, "beta": 130.22}, "sites": [["Gd", "4i", 0.2461, 0, 0.3612], ["Gd", "4i", 0.442, 0, 0.1501], ["N", "4i", 0.351, 0, 0.6384], ["Se", "2a", 0, 0, 0], ["Se", "4i", 0.1635, 0, 0.7699]], "relaxed_in": "r²SCAN", "starting_structure": "a calculated one, made by putting other elements into a structure from the Materials Project or the Crystallography Open Database and relaxing it with the learned potential PET-OMat"}, "values": {"sites": {"Gd1": {"Vzz_1e21_V_per_m2": 20.2, "asymmetry": 0.03, "isotope": "155Gd", "quadrupole_coupling_size_MHz": 621, "highest_NQR_line_MHz": 311}, "Gd2": {"Vzz_1e21_V_per_m2": -17.5, "asymmetry": 0.03, "isotope": "155Gd", "quadrupole_coupling_size_MHz": 538, "highest_NQR_line_MHz": 269}, "N": {"Vzz_1e21_V_per_m2": -1.97, "asymmetry": 0.27, "Vzz_axis": "at 24° to its shortest bond (to Gd)", "isotope": "14N", "quadrupole_coupling_size_MHz": 0.976, "highest_NQR_line_MHz": 0.799}, "Se1": {"Vzz_1e21_V_per_m2": 5.6, "asymmetry": 0.8}, "Se2": {"Vzz_1e21_V_per_m2": 1.8, "asymmetry": 0.37}}}, "ground_state": {"method": "r²SCAN", "program": "dft", "energy_above_hull_meV_per_atom": 0, "magnetic_order": "antiferromagnetic"}, "notes_on_the_results": {"notes": ["By Löwdin's projections, N's p orbital along the axis of Vzz holds 1.41 electrons, and the two across it 1.39 each on average. These counts move charge from anions to cations, so they compare only between sites with like neighbours, and to about 0.03 electron. In our tests an imbalance of under 0.2 electron followed the gradient poorly.", "Where the asymmetry is near 1, Vzz's sign and axis say little.", "The remaining notes are on the crystal's structure and ground state.", "In rougher runs, whose k-points may differ, another magnetic order lies only 2.5 meV per Gd above the one that is given, and has a gap in r²SCAN that is about 0.4 eV narrower."]}, "run_times": {"this_property": ["r²SCAN single point with electric field gradients (9 atoms, 180 k-points, spin-polarised): 60 s on 16 vCPUs (Intel Xeon).", "r²SCAN single point (9 atoms, 180 k-points, spin-polarised): 2.0 min on 16 vCPUs (Intel Xeon).", "Together these used 48 vCPU-minutes."]}}